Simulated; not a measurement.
{"series": "Ru(CH3C(CH2)C(CH2)CH2)* → Ru* + CH3C(CH2)C(CH2)CH2*, on the clean faces of conductors", "what_changes": "the face", "about": "These values are gathered from the members' own records, and the series may have further members that aren't given here. A pair of members is compared in the methods that have both. The methods disagree on it if two put it in opposite orders, each by more than any stated margin, and it's otherwise too close to tell if one is within that margin. Signs are counted likewise. A percentage is null where the mean size is within the margin. Agreement between methods doesn't show that they're right.", "quantities": [{"quantity": "the reaction's energy, in eV", "methods_and_checks": ["Plane-wave PAW DFT. rev-vdW-DF2 made the structures and vibrations, from starts that learned potentials proposed, and r²SCAN+rVV10, optB88-vdW and RPBE are single points on those structures. optB88-vdW is close kin to rev-vdW-DF2, so their agreement shows little, and RPBE has no dispersion, so it binds large fragments too weakly. A star marks what is adsorbed. Each fragment is alone in its cell on a clean face, where a film that grows is crowded and rough. Energies are electronic, with no zero-point energy unless they say so. Against 9 binding energies of H, O and small molecules on Ru, Rh and Ir, derived from measurements, the mean absolute error was 0.33 eV (29% of the mean size) in rev-vdW-DF2, 0.49 (43%) in r²SCAN+rVV10, 0.33 (29%) in optB88-vdW and 0.29 (25%) in RPBE. In rev-vdW-DF2, all of them were too strong. RPBE's error is mostly that of NH₃ and two alkanes, which it binds too weakly or not at all. In rev-vdW-DF2, 7 differences between them of over 0.2 eV (0.61 on average) were 25% off, and 100% had the right sign. So rev-vdW-DF2 missed our pass mark (0.2 eV and 25%, with differences under 50% off and 85% right in sign). Trends between faces are barely tested. No measured case had a halogen, a precursor or a large ligand, or was on Mo or a compound. In all 26 whole reactions that were checked against tabulated enthalpies (of metal halides, carbonyls and RuO₄), all four methods put the way from the gaseous precursor to the film too far uphill, by a mean 1.6 to 1.9 eV a molecule (47% to 57% of the mean size). Their spread doesn't show this error, and how it's shared among the steps is unknown."], "members": [{"member": "CsCl-type RuSi(110)", "rev-vdW-DF2": 1.33, "r²SCAN+rVV10": 1.26, "optB88-vdW": 1.28, "RPBE": 1.49}, {"member": "Ru(10-15)", "rev-vdW-DF2": 0.2, "r²SCAN+rVV10": 0.2, "optB88-vdW": 0.23, "RPBE": 0.23}, {"member": "RuAl(100)", "rev-vdW-DF2": 0.57, "r²SCAN+rVV10": 0.84, "optB88-vdW": 0.48, "RPBE": 0.5}], "agreement": {"margin": 0.05, "all methods but RPBE": {"on_each_member's_sign": {"agree": 3, "disagree": 0}, "on_each_pair's_order": {"agree": 3, "disagree": 0}}, "all methods": {"on_each_member's_sign": {"agree": 3, "disagree": 0}, "on_each_pair's_order": {"agree": 3, "disagree": 0}}, "r²SCAN+rVV10 against rev-vdW-DF2": {"on_each_member's_sign": {"agree": 3, "disagree": 0}, "on_each_pair's_order": {"agree": 3, "disagree": 0}, "mean_difference": 0.0667, "mean_absolute_difference_as_percent_of_the_mean_size": 16.2, "mean_absolute_difference_in_changes_between_members_as_percent_of_their_mean_size": 30.1}, "optB88-vdW against rev-vdW-DF2": {"on_each_member's_sign": {"agree": 3, "disagree": 0}, "on_each_pair's_order": {"agree": 3, "disagree": 0}, "mean_difference": -0.0367, "mean_absolute_difference_as_percent_of_the_mean_size": 8.1, "mean_absolute_difference_in_changes_between_members_as_percent_of_their_mean_size": 10.6}, "RPBE against rev-vdW-DF2": {"on_each_member's_sign": {"agree": 3, "disagree": 0}, "on_each_pair's_order": {"agree": 3, "disagree": 0}, "mean_difference": 0.04, "mean_absolute_difference_as_percent_of_the_mean_size": 12.4, "mean_absolute_difference_in_changes_between_members_as_percent_of_their_mean_size": 20.4}}}, {"quantity": "the barrier, as the rise from the reactants to the highest of them, the top and the products, in eV", "methods_and_checks": ["Plane-wave PAW DFT. rev-vdW-DF2 made the structures and vibrations, from starts that learned potentials proposed, and r²SCAN+rVV10, optB88-vdW and RPBE are single points on those structures. optB88-vdW is close kin to rev-vdW-DF2, so their agreement shows little, and RPBE has no dispersion, so it binds large fragments too weakly. A star marks what is adsorbed. Each fragment is alone in its cell on a clean face, where a film that grows is crowded and rough. Energies are electronic, with no zero-point energy unless they say so. Against 15 barriers of small molecules on Ru, Rh, Ir and NiAl, derived from measurements (three are those of functionals that match molecular beams, one of them RPBE), the mean absolute error was 0.41 eV (46% of the mean size) in rev-vdW-DF2, 0.50 (55%) in r²SCAN+rVV10, 0.35 (39%) in optB88-vdW and 0.16 (18%) in RPBE. On average rev-vdW-DF2 put the 7 from the gas 0.56 eV (77%) too low, the 5 splittings on the surface 0.29 eV (31%) too low and the 3 recombinations 0.28 eV (22%) too high. In rev-vdW-DF2, 29 differences between them of over 0.2 eV (0.87 on average) were 58% off, and 86% had the right sign. So rev-vdW-DF2 missed our pass mark (0.2 eV and 25%, with differences under 50% off and 85% right in sign). RPBE met it. Trends between faces are barely tested. No measured case had a halogen, a precursor or a large ligand, or was on Mo or a silicide. In all 26 whole reactions that were checked against tabulated enthalpies (of metal halides, carbonyls and RuO₄), all four methods put the way from the gaseous precursor to the film too far uphill, by a mean 1.6 to 1.9 eV a molecule (47% to 57% of the mean size). Their spread doesn't show this error, and how it's shared among the steps is unknown."], "members": [{"member": "CsCl-type RuSi(110)", "note": "The reactants are still whole on both sides of this saddle, so it only changes how they're bound. ", "r²SCAN+rVV10": 3.13, "optB88-vdW": 2.83, "RPBE": 2.95}, {"member": "Ru(10-15)", "note": "The Ru–C distance is already 2.67 Å in the minimum before this saddle, which is past what counts as a bond. On a rigid slab the saddle has no imaginary mode, so its lowest one is left out of the rates. ", "rev-vdW-DF2": 0.78, "r²SCAN+rVV10": 0.82, "optB88-vdW": 0.85, "RPBE": 0.9}, {"member": "RuAl(100)", "note": "The reactants are still whole on both sides of this saddle, so it only changes how they're bound.", "rev-vdW-DF2": 1.47, "r²SCAN+rVV10": 1.46, "optB88-vdW": 1.45, "RPBE": 1.32}]}]}